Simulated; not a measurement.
{"formula": "Ca2AgZn", "space_group": "P2_1/m", "property": "Bader charges", "method": {"name": "r²SCAN, with Bader's analysis of the density", "program": "our DFT code", "known_error": "In our tests on over 100 crystals, our DFT code's and VASP's mean charges of an element differed by 0.01 e in the median, and by about 0.3 e at most, in perchlorates, where our DFT code's match a calculation with all the electrons."}, "notes": ["A Bader charge is not an oxidation state: in a salt it's usually smaller, and in an alloy it also counts how the atoms share the space.", "Our own script averages the atoms' charges, and gives any maximum of the density on a bond between two like atoms of a non-metal or metalloid to those atoms.", "Electrons between the atoms, as in an electride, count as an atom's unless the density has a maximum there."], "values": {"mean_charges_e": {"Ca": 1.33, "Ag": -1.52, "Zn": -1.13}, "mean_basin_volumes_Å3": {"Ca": 16.7, "Ag": 38.6, "Zn": 34.3}}, "structure": {"cell": {"a": 6.037, "b": 4.47, "c": 8.413, "beta": 110.62}, "sites": [["Ca", "2e", 0.2114, 0.25, 0.4282], ["Ca", "2e", 0.2128, 0.25, 0.9279], ["Ag", "2e", 0.6302, 0.25, 0.2831], ["Zn", "2e", 0.6355, 0.25, 0.7836]], "relaxed_in": "r²SCAN", "starting_structure": "a calculated one from the Alexandria database"}, "ground_state": {"method": "r²SCAN", "program": "our DFT code", "energy_above_hull_meV_per_atom": 12, "magnetic_order": "none"}, "run_times": {"this_property": ["Our DFT code, r²SCAN single point with Bader charges (8 atoms, 432 k-points): 15 s on 16 vCPUs (AMD EPYC)."]}}